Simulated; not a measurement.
{"property": "adsorption energy", "adsorbate": "AlEt3", "adsorbate_name": "triethylaluminium", "adsorbate_formula": "C6H15Al", "surface": "Ru(0001), with a quarter layer of O in hcp hollows (2×2)", "series": ["Adsorption of compounds of Al on Ru(0001), with a quarter layer of O in hcp hollows (2×2), changing the ligands", "Adsorption of AlEt3 on metals with adsorbed O, changing the metal, with its usual cover of O", "Adsorption of AlEt3 on the metals, nitrides and oxides that meet in selective deposition, changing the surface", "Adsorption of AlEt3 on Ru(0001), changing how the surface is ended"], "definition": "The energy of the slab with one adsorbate, less those of the relaxed clean slab and the free adsorbate, so that a negative one means binding. It has no zero-point, thermal or spin–orbit term.", "method": "Plane-wave PAW DFT, with a dipole correction and Gaussian smearing of 0.2 eV, extrapolated to none. r²SCAN+rVV10 relaxed the slabs at a cutoff of 570 eV with a shifted 2×2 mesh, and their energies are single points with a shifted 3×3 mesh. rev-vdW-DF2 and vdW-DF2 each relaxed the lowest structure and its references again, with no search of its own (so a looser form may be lower in it) and with the slab scaled to its own lattice, at 510 eV (570 for vdW-DF2). The free adsorbate is in a box, at Γ with 0.01 eV of smearing, relaxed from a conformer that the learned potential OrbMol chose. The DFT code's cutoffs are the middle of a smooth edge, and its single points have its search for lower electronic states. The slab's runs have no spin.", "slab": "The slab was cut from the bulk crystal, with 4 atomic layers. The lowest 2 are held at the bulk's places. Its cell has 64 Ru and 4 O, and one adsorbate on one side, which is 0.99 per nm².", "search": "The learned potential PET-MAD with D3 and another learned potential proposed poses from 240 starts and 48 further moves. DFT took a few steps in 10 trials, and went on to relax 4. The search was for the whole molecule, and didn't look for its reactions, whose products may lie much lower. Starts were put in contact, so a barrier may lie between the gas and a structure here.", "known_errors": "This sort of face wasn't checked against measurements. On others r²SCAN+rVV10 mostly bound small adsorbates too strongly, with mean errors of 23% for atoms, radicals and CO on bare metals, 31% for other molecules there and 41% on bare conducting compounds. Against the RPA on its own structures, on Cu, Ru, Mo and TiN, r²SCAN+rVV10 bound molecules more strongly by 0.42 eV on average (44%, in 38 cases), and atoms and radicals by 0.45 eV (12%, in 17). rev-vdW-DF2 did so by 21% and 13%. In 70 random cases, two searches that were at least as thorough as this one differed by over 0.05 eV in five (by up to 1.2 eV, or about 50%), and in a sixth only one of them found a minimum with the molecule whole. So a lower structure is missed in a few per cent or more. In 25 cases, 1.3 to 2 times the area moved the energy by 0.02 eV on average (1%), and 0.19 at most. On ten metallic faces two more held layers moved CO's and O's energies by 0.06 eV on average (2%), and by 0.13 at most.", "notes": ["The energies count from a single molecule, but its vapour can be largely dimers or larger clusters, from which it would bind less strongly."], "adsorption_energy_eV": {"r²SCAN+rVV10": -2.59, "rev-vdW-DF2": -2.15, "vdW-DF2": -1.74}, "agreement": "The 3 functionals agree on the sign. They span 0.85 eV, or 33% of r²SCAN+rVV10's value.", "log10_of_the_desorption_rate_per_s": {"about": "Only an estimate, which takes the binding energy for the barrier. Its prefactor of 1e16 per second is assumed, and could be off by two or three powers of ten. Each 0.1 eV of error in the energy is about another, and r²SCAN+rVV10 mostly binds too strongly, so the true rate is probably higher, and may lie outside the range. A reaction may come first.", "150 °C": {"r²SCAN+rVV10": -15, "range_over_the_functionals": [-15, -5]}, "300 °C": {"r²SCAN+rVV10": -7, "range_over_the_functionals": [-7, 1]}}, "in_r²SCAN+rVV10": {"geometry": {"about": "A bond here is a distance within 0.4 Å of the sum of two covalent radii, or 0.3 Å with H.", "binding": "Its Al is bonded to 1 O of the surface; 3 of its H are each bonded to 1 Ru of the surface.", "bonds_to_the_surface": {"adsorbate Al (which had bonds to 3 C) to surface O (which had bonds to 3 Ru)": {"ang": [1.87], "bond_index_ICOBI": [0.48]}, "adsorbate H (which had bonds to 1 C) to surface Ru": {"ang": [1.97, 1.97, 1.97], "bond_index_ICOBI": [0.08, 0.08, 0.08]}}, "height_of_its_lowest_C_over_the_outermost_O_ang": 1.73, "its_most_changed_bonds_free_and_adsorbed_ang": {"C–H": [[1.092, 1.139], [1.092, 1.139], [1.092, 1.139], [1.094, 1.092]], "Al–C": [[1.963, 2.001], [1.963, 2.0], [1.963, 2.0]], "C–C": [[1.534, 1.521], [1.534, 1.521], [1.534, 1.521]]}, "angles_free_and_adsorbed_deg": {"at its bonded Al": [[119.9, 120.0, 120.1], [116.5, 116.5, 116.6]]}, "largest_move_in_the_slab_but_for_H_ang": {"O": 0.08}, "shortest_distance_to_its_periodic_images_ang": 3.9}, "parts_of_the_energy_eV": {"straining_the_slab": 0.12, "straining_the_adsorbate": 0.58, "between_its_periodic_images_without_the_slab": -0.02, "joining_the_two_in_those_shapes": -3.27}, "rVV10's_term_within_the_whole_eV": -0.88, "bader_charges_e": {"net_on_the_adsorbate's_atoms": 0.26, "at_its_closest_bonds_before_and_after": {"adsorbate Al (which had bonds to 3 C)": [2.32, 2.4], "surface O (which had bonds to 3 Ru)": [-0.93, -1.21], "adsorbate H (which had bonds to 1 C)": [-0.03, -0.11], "surface Ru": [-0.01, 0.02]}}, "dipole_of_the_free_adsorbate_debye": 0.01, "work_function_clean_and_covered_eV": [5.29, 4.7], "d_band_centre_of_the_clean_site_from_the_fermi_level_eV": {"Ru": -1.64}, "other_relaxed_structures": [{"binding": "Its Al is bonded to 1 O of the surface; 3 of its H are each bonded to 1 Ru of the surface.", "closest_bonds": ["adsorbate Al (which had bonds to 3 C) to surface O (which had bonds to 3 Ru), 1.86 Å", "adsorbate H (which had bonds to 1 C) to surface Ru, 1.98 Å"], "energy_from_the_same_zero_eV": -2.49}, {"binding": "Its Al is bonded to 2 Ru of the surface; 3 of its H are each bonded to 1 Ru of the surface.", "closest_bonds": ["adsorbate Al (which had bonds to 3 C) to surface Ru (which had 1 O among its neighbours), 2.78 Å", "adsorbate Al (which had bonds to 3 C) to surface Ru (which had 1 O among its neighbours), 2.79 Å"], "energy_from_the_same_zero_eV": -2.04}], "structure": {"about": "In Å, from the slab's nearest atom, with z along the outward normal.", "cell_ang": [[10.788, 0.0, 0.0], [-5.394, 9.343, 0.0], [0.0, 0.0, 28.0]], "adsorbate": ["Al 0.00 0.00 1.87", "C 0.12 -2.99 1.67", "C 0.83 -1.78 2.25", "H 0.73 -3.89 1.58", "H -0.80 -3.25 2.21", "H -0.30 -2.76 0.64", "H 1.86 -1.75 1.89", "H 0.90 -1.91 3.34", "C -2.66 1.39 1.67", "C -1.96 0.17 2.24", "H -2.25 1.64 0.64", "H -3.75 1.31 1.58", "H -2.43 2.31 2.21", "H -2.12 0.17 3.33", "H -2.46 -0.74 1.88", "C 2.53 1.61 1.67", "C 1.12 1.61 2.25", "H 3.21 0.95 2.21", "H 2.53 1.13 0.64", "H 2.99 2.59 1.58", "H 0.58 2.50 1.89", "H 1.20 1.75 3.34"], "nearest_atoms_of_the_slab": ["O 0.00 0.00 0.00", "Ru -2.69 1.55 -1.28", "Ru -0.01 -3.10 -1.28", "Ru 2.68 1.55 -1.28", "O 2.69 4.67 -0.08", "O -5.40 -0.01 -0.08", "O 2.70 -4.67 -0.08", "Ru 0.00 1.66 -1.23", "Ru 1.43 -0.83 -1.23", "Ru -1.44 -0.82 -1.23", "Ru -1.27 3.86 -1.21", "Ru -2.71 -3.02 -1.21", "Ru 3.97 -0.83 -1.21", "Ru -5.40 1.65 -1.21", "Ru 4.12 3.85 -1.21", "Ru 1.27 -5.49 -1.21", "Ru -3.97 -0.83 -1.21", "Ru 1.26 3.86 -1.21", "Ru 2.70 -3.02 -1.21"]}}, "as_the_other_functionals_relaxed_it": {"rev-vdW-DF2": {"lattice_longer_by_percent": 0.5, "bond_from_its_Al_to_O_ang": 1.89}, "vdW-DF2": {"lattice_longer_by_percent": 3.6, "binding": "Its Al is bonded to 1 O of the surface.", "bond_from_its_Al_to_O_ang": 1.93}}, "orbital_levels_from_the_vacuum_eV": {"about": "An empty level within 1.2 eV of the vacuum is left out.", "r²SCAN+rVV10": {"free_adsorbate": {"highest_filled": -5.91}}}, "runs_below": "They are those on the slab with its adsorbate, and any that ran out of memory. The references' had like inputs, and are left out with their warnings. The first steps were stopped after six on purpose, which the DFT code can call a failure.", "run_times": ["relaxations with a learned potential, and not DFT (90 atoms): 34 s on one shared H100.", "search for poses with the learned potential PET-MAD-S 1.6.0 and D3 (90 atoms): 894 s on 16 vCPUs (Intel Xeon).", "r²SCAN+rVV10 first steps from several poses in the DFT code, 3 runs (90 atoms): 455 to 2,332 s each on 8 vCPUs (AMD EPYC, Intel Xeon).", "r²SCAN+rVV10 relaxation, 3 runs (90 atoms): 167 to 1,105 s each on 8 vCPUs (AMD EPYC, Intel Xeon).", "r²SCAN+rVV10 single point, 4 runs (90 atoms): 391 to 753 s each on 8 vCPUs (AMD EPYC, Intel Xeon).", "rev-vdW-DF2 relaxation (90 atoms): 863 s on 8 vCPUs (Intel Xeon).", "rev-vdW-DF2 single point (90 atoms): 180 s on 8 vCPUs (AMD EPYC).", "vdW-DF2 relaxation (90 atoms): 458 s on 8 vCPUs (AMD EPYC).", "vdW-DF2 single point (90 atoms): 137 s on 8 vCPUs (AMD EPYC)."]}